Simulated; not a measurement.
{"stack_from_the_bottom_up": "Ir(111) | 4 atomic planes of Nb(110) | Ir(111)", "subject": "The electrical resistance and the adhesion of a thin crystalline layer between two conductors, as at the floor of a via in a chip's wiring.", "series": ["Conductors on both sides of 4 atomic planes of Nb(110) (what changes is the conductor, and with it the match of the lattices)", "Liners between two crystals of Ir(111) (what changes is the liner, which is one sheet, a film of about 1 nm, or a few such films)"], "method": {"structure": "Plane-wave PAW r²SCAN in our DFT code, at 0 K, with a smooth cutoff centred on 570 eV and no spin–orbit coupling. The slab has 80 atoms and 38 Å², with vacuum beyond it and a dipole correction. Its crystals share one plane lattice, at which each bulk was relaxed along the normal. Each lead's outer planes keep that bulk's spacing, and the upper ones move as one block. The rest was relaxed with 20 k-points in the plane and 0.2 eV of Gaussian smearing, without spin.", "search": "The learned potentials PET-MAD-XS and PET-MAD proposed forms, in 495 relaxations and short anneals. Those varied each crystal's translation and twin, and the number of each lead's atoms at its face (by whole formula units), which come from or go to its bulk. 2 of 2 independent searches ended within 0.01 J/m² of PET-MAD's lowest. r²SCAN relaxed 5 forms, and the lowest that kept both leads' crystals whole is given, whose start PET-MAD had put 0.02 J/m² over its own. The faces, their terminations and orientation, and the repeat were chosen, and not searched. The interfaces were kept sharp, so mixing and reaction weren't tried.", "resistance": "Landauer transmission at zero bias between two semi-infinite perfect crystals, from plane-wave PAW DFT in our DFT code, in r²SCAN, PBEsol, LAK (the meta-GGA of Lebeda, Aschebrock and Kümmel) and PBEsol+SOC (with spin–orbit coupling), all on one structure. The junction's potential comes from a slab of 140 atoms, with about 15 Å or more of each crystal, k-points that span 38 Å or more, a Gaussian smearing of 0.1 eV and no search for lower electronic states. Each crystal's potential comes from a bulk run of its own. The plane waves fade out smoothly around 570 eV in r²SCAN, 330 eV in PBEsol, 570 eV in LAK and 330 eV in PBEsol+SOC. The conductance per area, G, is averaged over the electrons' energies at 300 K, with the atoms at rest, and is summed over 128 inequivalent k-points in r²SCAN, on a fixed mesh of 18×14. With G₁ and G₂ the perfect crystals' ballistic conductances, the specific resistance is 1/G − (1/G₁ + 1/G₂)/2, a formula that takes the arriving electrons' directions to be randomised. 1 fΩ m² is 10⁻¹⁵ Ω m².", "adhesion": "The work of adhesion parts two materials. A bare lead is left with a perfect, pure face, for which any atoms come from or go to its bulk, and a film stays on its other side. The stack has the same layers from both ends, so only its upper side was parted. Each half keeps the stack's plane lattice, and was shaken and relaxed by r²SCAN, with no search for reconstructions. The energies are single points with 42 k-points and 0.15 eV of smearing, extrapolated to none, each with a search for lower electronic states, which tries other magnetic orders in r²SCAN only. PBEsol and RPBE use r²SCAN's structures, scaled evenly to their own mean volume of the two leads."}, "checks_and_errors": {"resistance": "This method missed its lab check. On sharp joins of 27 pairs of elemental metals, the main method differed from the resistances measured in cold, mostly sputtered multilayers by a factor of 1.8 on average, with 16 too high, and several off by over threefold. A magnet counted by a quarter of the sum of its two spins' resistances. Without the 4 pairs that mix most in those samples the mean factor was 1.6. Where two pairs' measurements differ by over 75%, it ordered them rightly 83% of the time. Through a layer of h-BN it was many orders of magnitude under the one measurement, whose transferred sheet may not have been in clean contact. We found no usable measurement for a conducting liner, a residue or a compound's join. As a second code, SIESTA with TBtrans repeated 88 of our smaller junctions in PBEsol, on the same structures and by the same formula. Of those, 53 had a liner or residue, and 81 were drawn at random. It gave no result on 2 more. It hadn't finished 2 more. Our DFT code's whole resistance differed from SIESTA's by a median 1.9%, and by at most 17%.", "adhesion": "Works of adhesion missed our lab check, on 12 similar pairs, nearly all with Cu. Clean cells at 0 K differed from the measurements, most of which were made hot, by 99% of their size on average (10 too high).", "our_tests_of_these_stacks": "In 12 stacks, longer leads with refined k-points moved the resistance by under 4%, but by 9% through graphene. In eight, denser k-points moved the work by under 1%. Relaxing 4 Å more of each lead moved the work by up to 3%, and the resistance by up to 4% in six joins and by 5, 9 and 21% through three crystalline films. In 11 such stacks drawn at random, a search of twice the effort from another seed found a form over 0.01 J/m² lower once, by 0.08 J/m². The match matters more: Mo(001) | TiN(001) | Mo(001) had about three times the resistance and twice the adhesion with Mo[100] along TiN[110], atom for atom, as with their cube axes aligned, at 8:9 cells.", "limits": "The film has no vacancies or grain boundaries, and its atoms are at rest, so it lacks a real film's own resistivity, and its resistance needn't rise with its thickness. A real liner is often amorphous, off its formula or oxidised. A small repeat has no widely spaced misfit dislocations, and fixes the crystals' orientation and strain."}, "layers_in_r²SCAN": {"lower Ir": {"crystal": "fcc", "surface_cells": 6, "principal_strains_in_the_plane_percent": [0.4, -0.3], "strain_along_the_normal_percent": 0.0}, "Nb": {"crystal": "bcc", "surface_cells": 5, "principal_strains_in_the_plane_percent": [0.5, -0.8], "height_from_its_lowest_atom_to_its_highest_A": 7.08, "mean_and_largest_distance_of_an_atom_from_its_crystal's_site_A": [0.05, 0.11], "least_angle_between_its_closest_rows_and_those_of_the_crystal_below_deg": 19}, "upper Ir": {"crystal": "fcc", "surface_cells": 6, "principal_strains_in_the_plane_percent": [0.4, -0.3], "strain_along_the_normal_percent": 0.0, "least_angle_between_its_closest_rows_and_those_of_the_crystal_below_deg": 19, "orientation": "the lower lead's"}, "atoms_added_to_the_lower_and_the_upper_lead's_perfect_face": [0, 0]}, "resistance": {"by_method": {"r²SCAN": {"specific_resistance_fOhm_m2": 1.48, "conductance_per_fOhm_m2": 0.499, "perfect_crystal's_ballistic_conductance_per_fOhm_m2": 1.9, "percent_of_channels_reflected": 73.7, "change_in_the_resistance_on_every_other_k_point_percent": 1.1}, "PBEsol": {"specific_resistance_fOhm_m2": 1.41, "conductance_per_fOhm_m2": 0.5183, "perfect_crystal's_ballistic_conductance_per_fOhm_m2": 1.92, "percent_of_channels_reflected": 73.0, "change_in_the_resistance_on_every_other_k_point_percent": -0.3}, "LAK": {"specific_resistance_fOhm_m2": 1.54, "conductance_per_fOhm_m2": 0.4814, "perfect_crystal's_ballistic_conductance_per_fOhm_m2": 1.86, "percent_of_channels_reflected": 74.1, "change_in_the_resistance_on_every_other_k_point_percent": 2.9}, "PBEsol+SOC": {"specific_resistance_fOhm_m2": 1.52, "conductance_per_fOhm_m2": 0.4822, "perfect_crystal's_ballistic_conductance_per_fOhm_m2": 1.81, "percent_of_channels_reflected": 73.3, "change_in_the_resistance_on_every_other_k_point_percent": -1.4}}, "range_across_methods_as_percent_of_their_mean": 8.9, "what_it_adds_to_a_via_of_10_by_10_nm_in_r²SCAN_ohm": 14.8}, "adhesion": {"Nb | upper Ir": {"work_of_adhesion_J_m2": {"r²SCAN": 5.32, "PBEsol": 5.43, "RPBE": 4.52}, "work_functions_of_the_parted_faces_in_r²SCAN_eV": {"lower half": 4.59, "upper half": 5.56}}}, "with_copper_for_comparison": {"Cu(111) | 4 atomic planes of Nb(110) | Cu(111)": {"specific_resistance_fOhm_m2": {"r²SCAN": 1.07, "PBEsol": 1.0, "LAK": 1.16}, "work_of_adhesion_J_m2": {"r²SCAN": 3.23, "PBEsol": 3.39, "RPBE": 2.53}}}, "bonds_and_charges_in_r²SCAN": {"lower Ir | Nb": {"spacing_of_the_two_first_layers_A": 2.31, "their_ranges_of_heights_A": [0.14, 0.03], "pairs_of_the_two_materials": {"Ir-Nb": {"shortest_A": 2.51, "within_3.43_A": {"per_nm2": 44.2, "mean_A": 2.91}}}, "atoms_at_the_interface": {"lower Ir": {"Ir": {"atoms": 6, "mean_bader_charge_e": -0.4}}, "Nb": {"Nb": {"atoms": 5, "mean_bader_charge_e": 0.48}}}}, "Nb | upper Ir": {"spacing_of_the_two_first_layers_A": 2.31, "their_ranges_of_heights_A": [0.03, 0.14], "pairs_of_the_two_materials": {"Nb-Ir": {"shortest_A": 2.51, "within_3.43_A": {"per_nm2": 44.2, "mean_A": 2.91}}}, "atoms_at_the_interface": {"Nb": {"Nb": {"atoms": 5, "mean_bader_charge_e": 0.48}}, "upper Ir": {"Ir": {"atoms": 6, "mean_bader_charge_e": -0.4}}}}, "the leads' deeper relaxed planes": {"lower Ir": {"Ir": {"atoms": 12, "mean_bader_charge_e": 0.0}}, "upper Ir": {"Ir": {"atoms": 12, "mean_bader_charge_e": 0.0}}}, "net_bader_charge_e_per_nm2": {"lower Ir": -6.2, "Nb": 12.5, "upper Ir": -6.2}}, "structure": {"about": "The relaxed slab. Its first 12 atoms and its next 12 are perfect crystal, which the lower and the upper lead continue.", "cell_A": [[5.4511, 0.0, 0.0], [1.4043, 7.0568, 0.0], [0.0, 0.0, 43.0]], "atoms_A": [["Ir", 5.46, 3.131, 8.719], ["Ir", 4.111, 5.483, 8.719], ["Ir", 1.358, 0.779, 8.719], ["Ir", 2.735, 3.131, 8.719], ["Ir", 1.386, 5.483, 8.719], ["Ir", 4.084, 0.779, 8.719], ["Ir", 4.1, 3.914, 6.5], ["Ir", 2.751, 6.266, 6.5], ["Ir", 5.449, 1.562, 6.5], ["Ir", 1.374, 3.914, 6.5], ["Ir", 5.476, 6.266, 6.5], ["Ir", 2.723, 1.562, 6.5], ["Ir", 0.954, 0.388, 33.742], ["Ir", 5.056, 2.741, 33.742], ["Ir", 3.707, 5.093, 33.742], ["Ir", 3.679, 0.388, 33.742], ["Ir", 2.33, 2.741, 33.742], ["Ir", 6.432, 5.093, 33.742], ["Ir", 3.718, 6.662, 35.961], ["Ir", 0.965, 1.958, 35.961], ["Ir", 5.067, 4.31, 35.961], ["Ir", 6.444, 6.662, 35.961], ["Ir", 3.691, 1.958, 35.961], ["Ir", 2.342, 4.31, 35.961], ["Ir", 4.085, 0.855, 15.347], ["Ir", 2.659, 3.159, 15.465], ["Ir", 1.393, 5.533, 15.405], ["Ir", 1.384, 0.725, 15.323], ["Ir", 5.431, 3.085, 15.402], ["Ir", 4.194, 5.462, 15.397], ["Ir", 2.715, 1.586, 13.131], ["Ir", 1.364, 3.935, 13.134], ["Ir", 5.491, 6.289, 13.131], ["Ir", 5.472, 1.554, 13.119], ["Ir", 4.097, 3.907, 13.161], ["Ir", 2.782, 6.241, 13.117], ["Ir", 1.37, 2.356, 10.915], ["Ir", 5.464, 4.702, 10.915], ["Ir", 2.722, -0.002, 10.916], ["Ir", 4.096, 2.346, 10.912], ["Ir", 2.745, 4.69, 10.914], ["Ir", 1.406, 7.048, 10.915], ["Nb", 1.217, 1.498, 17.706], ["Nb", 5.605, 6.957, 17.695], ["Nb", 3.068, 5.684, 17.688], ["Nb", 6.166, 4.228, 17.695], ["Nb", 3.774, 2.775, 17.722], ["Nb", 2.713, 0.696, 20.06], ["Nb", 1.652, 6.35, 20.058], ["Nb", 4.633, 4.942, 20.082], ["Nb", 2.218, 3.517, 20.096], ["Nb", 5.19, 2.115, 20.072], ["Nb", 4.194, 0.0, 22.362], ["Nb", 3.183, 5.632, 22.376], ["Nb", 6.165, 4.224, 22.4], ["Nb", 3.699, 2.822, 22.398], ["Nb", 1.222, 1.403, 22.385], ["Nb", 1.651, 6.346, 24.763], ["Nb", 4.749, 4.89, 24.77], ["Nb", 2.212, 3.618, 24.763], ["Nb", 5.195, 2.02, 24.752], ["Nb", 2.638, 0.743, 24.736], ["Ir", 2.329, 2.664, 27.111], ["Ir", 6.425, 5.043, 27.053], ["Ir", 3.755, 0.361, 26.994], ["Ir", 5.03, 2.795, 27.135], ["Ir", 3.624, 5.114, 27.061], ["Ir", 0.983, 0.435, 27.056], ["Ir", 3.699, 1.933, 29.327], ["Ir", 2.327, 4.287, 29.328], ["Ir", 6.455, 6.641, 29.325], ["Ir", 0.942, 1.965, 29.34], ["Ir", 5.036, 4.335, 29.341], ["Ir", 3.721, 6.669, 29.298], ["Ir", 5.044, 1.163, 31.544], ["Ir", 3.692, 3.522, 31.543], ["Ir", 2.355, 5.875, 31.544], ["Ir", 2.318, 1.174, 31.547], ["Ir", 0.961, 3.528, 31.544], ["Ir", 5.074, 5.886, 31.546]]}, "run_times": ["r²SCAN relaxation of a bulk crystal, in our DFT code (1 atoms): 6 s on 8 vCPUs (AMD EPYC).", "r²SCAN relaxation of a bulk crystal, in our DFT code (1 atoms): 5 s on 16 vCPUs (AMD EPYC).", "r²SCAN relaxation of the bulk crystals on their common plane lattice, in our DFT code (1 atoms): 81 s on 16 vCPUs (AMD EPYC).", "search for the stack's forms with the learned potentials PET-MAD-XS and PET-MAD, 2 runs (80 atoms): 265 to 574 s each on 16 vCPUs (AMD EPYC, Intel Xeon).", "r²SCAN relaxation of the stack, in our DFT code, 5 runs (80 atoms): 865 to 4,510 s each on 16 vCPUs (AMD EPYC, Intel Xeon).", "r²SCAN single point, in our DFT code, in which at least one calculation stopped for want of memory: 764 s on 16 vCPUs (Intel Xeon).", "r²SCAN single point, in our DFT code (80 atoms): 69 s on one H100.", "r²SCAN relaxation of one of the parted halves, in our DFT code, 2 runs (30 to 50 atoms): 107 to 209 s each on 16 vCPUs (Intel Xeon).", "r²SCAN single point, in our DFT code, 2 runs (30 to 50 atoms): 553 to 1,975 s each on 16 vCPUs (AMD EPYC, Intel Xeon).", "PBEsol relaxation of a bulk crystal, in our DFT code (1 atoms): 5 s on 8 vCPUs (AMD EPYC).", "PBEsol single point, in our DFT code, 2 runs (30 to 50 atoms): 463 to 731 s each on 16 vCPUs (Intel Xeon).", "RPBE relaxation of a bulk crystal, in our DFT code (1 atoms): 5 s on 8 vCPUs (AMD EPYC).", "RPBE single point, in our DFT code, 2 runs (30 to 50 atoms): 572 to 1,435 s each on 16 vCPUs (Intel Xeon).", "PBEsol single point, in our DFT code, in which at least one calculation stopped for want of memory: 232 s on 16 vCPUs (AMD EPYC).", "PBEsol single point, in our DFT code (80 atoms): 37 s on one H100.", "RPBE single point, in our DFT code, in which at least one calculation stopped for want of memory: 264 s on 16 vCPUs (Intel Xeon).", "RPBE single point, in our DFT code (80 atoms): 37 s on one H100.", "r²SCAN transmission in our DFT code (140 atoms): 68 s on one H100.", "PBEsol transmission in our DFT code (140 atoms): 53 s on one H100.", "LAK transmission in our DFT code (140 atoms): 71 s on one H100.", "PBEsol+SOC transmission in our DFT code (140 atoms): 259 s on one H100."]}